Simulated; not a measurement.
{"formula": "LaCo2In9", "space_group": "P6/mmm", "property": "electric field gradients and quadrupole couplings", "method": {"name": "r²SCAN", "program": "dft", "known_error": "In our tests on 74 crystals, none a known magnet or with a U, 83 quadrupole couplings lay typically 10% from the measured ones, but small ones can be far off, and in four salts with nearly degenerate d orbitals Fe's Mössbauer splittings were mostly 1.6 to 3 times too large."}, "notes": ["The gradients are for atoms at rest. Vzz is the tensor's principal value of largest size. A coupling is the size of eQVzz/h, for the isotope's tabulated quadrupole moment Q (Stone, IAEA, INDC(NDS)-0833, 2021). A site's number counts its element's sites in the structure's order.", "Spin–orbit coupling is left out, which can move the gradients at and beside In. In our tests it moved some heavy elements' by next to nothing, and Bi's in Bi₂Se₃ by over half.", "The gradients are those of the magnetic state, whose order, uneven filling of the orbitals or slight distortion can give a site a gradient or an asymmetry that the structure's symmetry forbids. Where it makes a site's atoms differ, the largest is given. An NQR line leaves out the hyperfine field of that order, which would split it.", "The remaining notes are on the crystal's structure and ground state.", "r²SCAN puts the magnetic metals Cr, Fe and Co too low in energy beside many of their compounds, so one that has been made can seem unstable, most of all where that element is among its competing phases."], "caution": "Some of these results are doubtful; see the notes after them.", "values": {"sites": {"La": {"Vzz_1e21_V_per_m2": -3.94, "asymmetry": 0.0, "isotope": "139La", "quadrupole_coupling_size_MHz": 19.6, "highest_NQR_line_MHz": 4.21}, "Co": {"Vzz_1e21_V_per_m2": -0.98, "asymmetry": 0.0, "isotope": "59Co", "quadrupole_coupling_size_MHz": 10.0, "highest_NQR_line_MHz": 2.14}, "In1": {"Vzz_1e21_V_per_m2": -25.6, "asymmetry": 0.38, "Vzz_axis": "at right angles to c (towards a neighbouring Co)", "isotope": "115In", "quadrupole_coupling_size_MHz": 478, "highest_NQR_line_MHz": 78.7}, "In2": {"Vzz_1e21_V_per_m2": 5.59, "asymmetry": 0.09, "Vzz_axis": "at right angles to c", "isotope": "115In", "quadrupole_coupling_size_MHz": 104, "highest_NQR_line_MHz": 17.4}}}, "structure": {"cell": {"a": 8.671, "c": 4.184}, "sites": [["La", "1a", 0, 0, 0], ["Co", "2c", "1/3", "2/3", 0], ["In", "3f", 0.5, 0, 0], ["In", "6m", 0.2066, 0.4132, 0.5]], "relaxed_in": "r²SCAN", "starting_structure": "a guess, made by putting other elements into a known structure and scaling its cell"}, "ground_state": {"method": "r²SCAN", "program": "dft", "energy_above_hull_meV_per_atom": 84, "magnetic_order": "antiferromagnetic", "kind_of_order_is_decided_in_this_method": false}, "notes_on_the_results": {"notes": ["By Löwdin's projections, In1's p orbital along the axis of Vzz holds 0.86 electrons, and the two across it 0.61 each on average; In2's p orbital along the axis of Vzz holds 0.64 electrons, and the two across it 0.73 each on average. These counts move charge from anions to cations, so they compare only between sites with like neighbours, and to about 0.03 electron. In our tests such counts followed large changes of a gradient, but not always those of about 10%.", "At La and Co, a coarser mesh of k-points may change the gradient by up to a quarter, or by 0.04 × 10²¹ V/m² where it is small.", "The remaining notes are on the crystal's structure and ground state.", "The magnetic order is undecided, since the lowest states are too close to rank with confidence. DFT often gives a metal weak moments that the real one lacks, so this one's may not be real."]}, "run_times": {"this_property": ["r²SCAN single point with electric field gradients, 2 runs (24 atoms, spin-polarised): 53 s (6×6×6 k-mesh) and 1.7 min (8×8×8 k-mesh) on 16 vCPUs (AMD EPYC).", "r²SCAN single point (24 atoms, 6×6×6 k-mesh, spin-polarised): 51 s on 16 vCPUs (AMD EPYC).", "Together these used 55 vCPU-minutes."]}}